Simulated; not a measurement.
{"formula": "Mg10Zn3Ga3", "space_group": "P-62m", "property": "optical response and colour of a metal", "method": {"name": "r²SCAN", "program": "dft", "known_error": "In our tests on 21 metals, its reflectance near 633 nm missed the measured one by 4 percentage points in the median, but by 19 to 28 in copper, TiN and AuAl₂, and in an earlier test by 38 in VN."}, "notes": ["The spectrum is that of independent particles, without local fields or spin–orbit coupling. The free electrons' damping isn't calculated, but taken as 0.1 eV. The transitions between bands are smeared by 0.1 eV, and their lifetimes, which would smooth peaks and dips, are left out.", "A reflectance is a flat surface's at normal incidence, and the colour is that of its mirror reflection in daylight. They and ε are means over polarisations. The film is free-standing and has that mean ε, and the sunlight is AM1.5G. The sphere is far smaller than the wavelength, and a value for a range is a mean over photon energy.", "The lowest plasmon is taken as the first energy at which ε₁ rises through zero with an ε₂ under 2, or under 5 if that zero is sharp. The strongest peak of energy loss can lie far higher. Over 8 eV ε₁ often grazes zero, so the plasmon can be many eV wide, and another zero could have counted. Its energy hasn't been tested against measurement."], "values": {"unscreened_plasma_energy_of_free_electrons_eV": 4.8, "least_unscreened_plasma_energy_over_polarisations_eV": 4.65, "polarisation_of_plasmon_and_onset": "none, as they are those of the mean ε", "lowest_plasmon_eV": 12.19, "interband_onset_eV": null, "reflectance_percent": {"450 nm": 82, "550 nm": 83, "633 nm": 81, "650 nm": 81}, "permittivity_at_633_nm": {"ε1": -30, "ε2": 24}, "interband_ε2": {"0.5 eV": 179, "0.75 eV": 119, "1 eV": 67, "1.25 eV": 50, "1.5 eV": 42, "2 eV": 23, "3 eV": 6.8, "5 eV": 1.7}, "plasmonic_quality_−ε1/ε2_at_633_nm": 1.2, "colour_CIELAB": {"L*": 93, "a*": -1, "b*": 0, "C*": 1}, "sunlight_absorbed_by_an_opaque_piece_percent": 18, "daylight_through_a_10_nm_film_percent": 15, "width_of_hyperbolic_range_eV": 0.0, "absorption_of_a_small_sphere_in_water_um2_per_um3": {"400 to 700 nm": 7.2, "700 to 1350 nm": 1.9}, "mean_interband_ε2_from_800_to_2500_nm": 82}, "structure": {"cell": {"a": 7.994, "c": 5.662}, "sites": [["Mg", "3f", 0.2454, 0, 0], ["Mg", "3g", 0.7467, 0, 0.5], ["Mg", "4h", "1/3", "2/3", 0.2502], ["Zn", "3f", 0.6, 0, 0], ["Ga", "3g", 0.3928, 0, 0.5]], "relaxed_in": "r²SCAN", "starting_structure": "a calculated one from the Alexandria database"}, "ground_state": {"method": "r²SCAN", "program": "dft", "energy_above_hull_meV_per_atom": 42, "magnetic_order": "none"}, "notes_on_the_results": {"notes": ["The free electrons' plasma energy is 4.80 eV (4.7 across c and 5.1 along c). With the transitions between bands, the lowest plasmon lies at 12.19 eV, where the mean ε₁ rises through zero and ε₂, with the free electrons' part, is 0.17.", "The mean ε₂ of the transitions between bands is already over 1 at 0.3 eV, the lowest energy that is looked at, so no onset is given. A clear window, in which it stays under 1 just above the plasmon, is looked for only where the plasmon lies under 5 eV.", "At 633 nm, depending on the polarisation, it reflects 80% across c and 84% along c, a contrast of 5 points by the unrounded values.", "The absorption of a small sphere of it in water has no strong, clear peak between 0.5 and 5 eV, but rises to 147 μm² per μm³ by 5 eV. The sphere's plasmon needs ε₁ near −3.5 and a small ε₂."]}, "run_times": {"this_property": ["r²SCAN single point with independent-particle optics (16 atoms, 288 k-points, 180 bands, k·p interpolation between the k-points): 3.4 min on 4 vCPUs (AMD EPYC)."]}}